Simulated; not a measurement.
{"formula": "LaAg2In", "space_group": "Fm-3m", "property": "surface energy and work function", "of": {"face": "(1 0 0)", "termination": "half a plane of Ag, with LaIn at 1.80 Å beneath it as cut"}, "method": {"name": "r²SCAN on a slab", "program": "dft", "known_error": "In our r²SCAN tests, work functions were 0.2 eV too low on average and up to 0.7 (37 faces of 16 crystals), and five elements' mean surface energies within 21% of measurement; compounds' are untested."}, "notes": ["The surface stress is rough: in our test on one face of a metal, it went from 0.8 to 1.9 N/m with the mesh and the thickness.", "The cut leaves half of one plane on each side, and a face that ends in a whole plane can have very different values.", "The cut breaks 15.4 Ag–Ag (3.60 Å), 15.4 Ag–In (3.12 Å), 15.4 La–Ag (3.12 Å) and 7.7 La–In (3.60 Å) bonds per nm², for the two new faces together.", "The slab is bare and stoichiometric. A learned potential (PET-OMat) chose its cut and starting positions, from which r²SCAN relaxed it, with its middle held. A reconstruction may have been missed, and no other thickness was tried."], "structure": {"cell": {"a": 7.202}, "sites": [["La", "4a", 0, 0, 0], ["Ag", "8c", 0.25, 0.25, 0.25], ["In", "4b", 0.5, 0.5, 0.5]], "relaxed_in": "r²SCAN", "starting_structure": "a measured one from the Crystallography Open Database", "slab": {"atoms": 32, "thickness_A": 14.4, "surface_cell": {"a": 5.09, "b": 10.18, "gamma": 90.0}}}, "values": {"surface_energy_J_per_m2": 1.01, "work_function_eV": 3.74, "tensile_surface_stress_averaged_over_directions_N_per_m": 1.1, "outer_atoms_move_out_from_slab_middle_A": {"Ag": {"least": -0.33, "greatest": 0.11}}}, "ground_state": {"method": "r²SCAN", "program": "dft", "energy_above_hull_meV_per_atom": 15, "magnetic_order": "none"}, "notes_on_the_results": {"notes": ["Another cut of this face gives 1.05 J/m², as the mean of its two sides."]}, "run_times": {"this_property": ["The learned potential PET-OMat, first guess at the structure, which DFT may not use (4 atoms): 9 s on 4 vCPUs (AMD EPYC).", "The learned potential PET-OMat, screening and relaxations of candidate slabs, 3 runs (at most 112 atoms): from 25 s (1 face) to 78 s (8 faces) on 16 vCPUs, summing to 2.3 min.", "r²SCAN relaxation in a fixed cell, 5 runs (cell with vacuum): from 21 s (16 atoms, 64 k-points, 4 steps) to 98 s (32 atoms, 40 k-points, 5 steps) on 16 vCPUs (AMD EPYC), summing to 4.6 min.", "r²SCAN single point, 6 runs: from 20 s (16 atoms, 121 k-points, cell with vacuum) to 88 s (32 atoms, 77 k-points, cell with vacuum) on 16 vCPUs (AMD EPYC), summing to 4.4 min.", "r²SCAN single point, 4 runs: from 39 s (4 atoms, 2,178 k-points) to 77 s (4 atoms, 2,288 k-points) on 4 vCPUs (AMD EPYC), summing to 3.7 min.", "Together these used 3.3 vCPU-hours.", "These runs were for 5 cuts of its faces together."]}}